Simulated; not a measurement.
{"formula": "Pb5CdBr12", "space_group": "C2/m", "property": "Bader charges", "method": {"name": "r²SCAN+rVV10, with Bader's analysis of the density", "program": "our DFT code", "known_error": "In our tests on over 100 crystals, our DFT code's and VASP's mean charges of an element differed by 0.01 e in the median, and by about 0.3 e at most, in perchlorates, where our DFT code's match a calculation with all the electrons."}, "notes": ["A Bader charge is not an oxidation state: in a salt it's usually smaller, and in an alloy it also counts how the atoms share the space.", "Our own script averages the atoms' charges, and gives any maximum of the density on a bond between two like atoms of a non-metal or metalloid to those atoms.", "The values leave out spin–orbit coupling.", "The remaining notes are on the crystal's structure and ground state.", "Without spin–orbit coupling, the gap in r²SCAN+rVV10 of a halide of Tl or Pb is typically about 10% too narrow.", "With spin–orbit coupling a gap in r²SCAN+rVV10 is usually too narrow, so it needn't be nearer the real one than the gap without."], "values": {"mean_charges_e": {"Pb": 1.19, "Cd": 1.09, "Br": -0.59}, "mean_basin_volumes_Å3": {"Pb": 25.3, "Cd": 17.3, "Br": 38.5}}, "structure": {"cell": {"a": 7.514, "b": 13.013, "c": 12.772, "beta": 101.31}, "sites": [["Pb", "2a", 0, 0, 0], ["Pb", "4g", 0, 0.3325, 0], ["Pb", "4h", 0, 0.1667, 0.5], ["Cd", "2d", 0, 0.5, 0.5], ["Br", "4i", 0.2341, 0, 0.6261], ["Br", "4i", 0.3791, 0, 0.1339], ["Br", "8j", 0.1962, 0.3459, 0.6263], ["Br", "8j", 0.1214, 0.1661, 0.8621]], "relaxed_in": "r²SCAN+rVV10", "starting_structure": "a calculated one from the Alexandria database"}, "ground_state": {"method": "r²SCAN+rVV10", "program": "our DFT code", "energy_above_hull_meV_per_atom": 39, "magnetic_order": "none"}, "run_times": {"this_property": ["Our DFT code, r²SCAN+rVV10 single point with Bader charges (18 atoms, 63 k-points): 20 s on 16 vCPUs (Intel Xeon)."]}}